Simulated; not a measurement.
{"formula": "Fr3Ag3As2", "space_group": "R-3m", "property": "electric field gradients and quadrupole couplings", "method": {"name": "r²SCAN+rVV10", "program": "dft", "known_error": "In our tests on 74 crystals, 83 quadrupole couplings of various elements lay typically 10% from the measured ones, and within 25% four times in five, though small ones can be far off."}, "notes": ["The gradients are for atoms at rest. Vzz is the tensor's principal value of largest size. A coupling is the size of eQVzz/h, for the isotope's tabulated quadrupole moment Q (Stone, IAEA, INDC(NDS)-0833, 2021). A site's number counts its element's sites in the structure's order.", "We haven't compared a gradient at Fr1 and Fr2 with measurement, so the known error doesn't cover it.", "The values leave out spin–orbit coupling.", "The remaining notes are on the crystal's structure and ground state.", "Nearly all the compounds of Fr from which the hull is built are copies of like elements' compounds, so a missing competing phase is likelier than usual.", "The gap in r²SCAN+rVV10 is typically 20 to 30% too narrow, by our tests."], "structure": {"cell": {"a": 6.483, "c": 22.163}, "sites": [["Fr", "3a", 0, 0, 0], ["Fr", "6c", 0, 0, 0.4091], ["Ag", "9d", 0.5, 0, 0.5], ["As", "6c", 0, 0, 0.2439]], "relaxed_in": "r²SCAN+rVV10", "starting_structure": "a guess, made by putting other elements into another crystal's structure, with its cell estimated from like compounds, by learned potentials and a fit to DFT's volumes"}, "values": {"sites": {"Fr1": {"Vzz_1e21_V_per_m2": -11.9, "asymmetry": 0.0}, "Fr2": {"Vzz_1e21_V_per_m2": 8.24, "asymmetry": 0.0}, "Ag": {"Vzz_1e21_V_per_m2": -20.9, "asymmetry": 0.13}, "As": {"Vzz_1e21_V_per_m2": 2.86, "asymmetry": 0.0, "Vzz_axis": "along c", "isotope": "75As", "quadrupole_coupling_size_MHz": 21.5, "highest_NQR_line_MHz": 10.8}}}, "ground_state": {"method": "r²SCAN+rVV10", "program": "dft", "energy_above_hull_meV_per_atom": 0, "magnetic_order": "none"}, "notes_on_the_results": {"notes": ["By Löwdin's projections, As's p orbital along the axis of Vzz holds 1.44 electrons, and the two across it 1.50 each on average. These counts move charge from anions to cations, so they compare only between sites with like neighbours, and to about 0.03 electron. In our tests an imbalance of under 0.2 electron followed the gradient poorly."]}, "run_times": {"this_property": ["r²SCAN+rVV10 single point with electric field gradients (8 atoms, 196 k-points): 44 s on 4 vCPUs (Intel Xeon).", "r²SCAN+rVV10 single point (8 atoms, 196 k-points): 48 s on 4 vCPUs (Intel Xeon).", "Together these used 6.1 vCPU-minutes."]}}